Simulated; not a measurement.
{"formula": "Al2SiO5", "space_group": "Pnnm", "property": "point defect", "of": {"defect": "Si on Al's site", "site": ["Al", "4g", 0.1297, 0.3612, 0]}, "method": {"name": "HSE06 supercell at one k-point, with the atoms held where r²SCAN left them after a search in PBEsol, and corrected for its size", "program": "VASP 6.6.1, with our DFT code for the band gap and the permittivities, and pydefect 0.10.1 for the correction", "known_error": "This sort of defect wasn't checked systematically, but donors' levels deeper than 0.1 eV were 0.3 eV from measured ones on average, and anion vacancies' 0.5 eV."}, "notes": ["Charges from +1 to −1 were calculated, in a supercell of 64 atoms whose images lie 9.6 Å apart. There, at one mean-value k-point, away from Γ, VASP relaxed twelve defect structures with PBEsol, and then, with r²SCAN, the best at each charge that the defect held. A relaxation stops, often at its first step in the second functional, once it is predicted to gain under 4 meV more in the first or 8 meV in the second, and that gain is counted. One that runs out of steps may have up to 50 meV left. The size correction (after Kumagai and Oba) uses a static permittivity of 5.4 to 8.6 by axis. Of two sites it is on the one that is lowest at a charge of +1, by 0.42 eV in PBEsol. Its other charges were started only there, and on another site its levels may differ.", "Only the nearest neighbours are listed, so longer bonds may be left out.", "The remaining notes are on the crystal's structure and ground state.", "The gap in r²SCAN is typically 20 to 30% too narrow, by our tests."], "caution": "Some of these results are doubtful; see the notes after them.", "values": {"host_band_gap_eV": 6.83, "stable_charges": null, "transition_levels": [{"charges": "+1/-1", "above_valence_band_eV": null, "below_conduction_band_eV": null}]}, "structure": {"cell": {"a": 7.791, "b": 7.897, "c": 5.558}, "sites": [["Al", "4e", 0, 0, 0.2418], ["Al", "4g", 0.1297, 0.3612, 0], ["Si", "4g", 0.2462, 0.7484, 0], ["O", "4g", 0.0773, 0.1371, 0], ["O", "4g", 0.1029, 0.5999, 0], ["O", "4g", 0.4247, 0.6376, 0], ["O", "8h", 0.2298, 0.8666, 0.2396]], "relaxed_in": "r²SCAN", "starting_structure": "a measured one from the Crystallography Open Database"}, "ground_state": {"method": "r²SCAN", "program": "our DFT code", "energy_above_hull_meV_per_atom": 0, "magnetic_order": "none"}, "notes_on_the_results": {"notes": ["VASP then ran HSE06 on three of the defect's structures and on the perfect cell, with the atoms held. Those are the states that were stable in r²SCAN or might become so, and the hybrid hasn't tested any other charge. The valence-band top is the perfect cell's highest level, moved by r²SCAN's step from its k-point to the true top, and the gap of 6.8 eV is HSE06's by our DFT code.", "As the Fermi level rises through the gap, the defect's charge seems to go from +1 to −1. (+1/−1) isn't settled: at a charge of 0, the study in r²SCAN, with self-interaction taken out, traps its electron, and the hybrid binds it less than that study does, and by under 0.6 eV if at all, on a structure from that study. Whatever that state's energy, the charges +1 and −1 cross 6.33 eV above the valence-band top and 0.49 eV below the conduction-band bottom, so the donor level is at least that deep. The charge of −1 may not be stable at all, since the state at a charge of 0 may lie lower.", "Counting from the valence-band top, the study from r²SCAN's energies, in the same gap, has (+1/0) at 5.80 eV. That study's energy at a charge of 0 isn't plain r²SCAN's, whose self-interaction tends to spread a carrier. The trapped electron's energy is taken from its orbital, as calculated in the same structure without that carrier. Not all of that study's levels are settled.", "At a charge of +1, it has 5 O at 1.69 to 1.84 Å, where Al had 5 O at 1.82 to 1.90 Å. At a charge of −1, it has 5 O at 1.79 to 2.09 Å, where Al had 5 O at 1.82 to 1.90 Å, and lies 0.5 Å off the site.", "With self-interaction taken out, the study in r²SCAN traps an electron 1.03 eV from the conduction-band bottom, at a charge of 0. Methods can differ by half an eV or more on such a carrier, even on one structure.", "These further numbers aren't settled. A state at a charge of 0 isn't counted, since a carrier is bound less than in r²SCAN with its self-interaction taken out. If it is counted, then by HSE06's own states, at +1, 0 and −1, the metastable (+1/0) lies 0.13 eV below the conduction-band bottom.", "No starting structure put a second electron into the first one's distortion, so a state with two may lie lower than any here, which would deepen its level or add one.", "HSE06 often makes so wide a gap too narrow, by a few tenths of an eV or, in the widest, by over 2 eV, so levels may lie further from one edge or both than is given, and one just inside the true gap may be missed.", "Another form of this crystal is 2 meV per atom lower, so this one may be unstable to a distortion that this supercell can't hold."]}, "run_times": {"this_property": ["Our DFT code, r²SCAN single point (32 atoms, 24 k-points): 11 s on 4 vCPUs (AMD EPYC).", "Our DFT code, HSE06 single point (32 atoms, 16 k-points): 43 s on 16 vCPUs (AMD EPYC).", "Our DFT code, r²SCAN single point with band energies (32 atoms, 54 k-points, bands at 4 k-points): 16 s on 4 vCPUs (AMD EPYC).", "Our DFT code, r²SCAN DFPT Γ-point phonons, permittivity and Born charges with their ground state (32 atoms, 24 k-points, further k-points of its own for the field's response): 50 s on 16 vCPUs (AMD EPYC).", "pydefect, finite-size charge corrections, 16 runs: 2 to 3 s each on 4 vCPUs, summing to 34 s.", "Its runs, timed or not, include those on the perfect crystal, and the semilocal search for the defect's structures."]}}